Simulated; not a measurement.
{"formula": "La3ZnIn2", "space_group": "P4/mmm", "property": "plasma frequency and Fermi velocity", "method": {"name": "r²SCAN", "program": "The DFT code and BoltzTraP2 26.3.1", "known_error": "In our tests on 28 metals, its plasma frequencies missed the measured ones by 13% in the median and were mostly too high, most of all in the magnets Fe and FeSn, at 1.7 and 2.6 times the measured."}, "notes": ["BoltzTraP2 interpolated the bands from 300 irreducible k-points. The sums over the Fermi surface are at 300 K, without spin–orbit coupling. The plasma frequency is Drude's, unscreened. All electrons are taken to have one mean free path λ, which isn't calculated. Correlations that make electrons heavier are left out."], "values": {"plasma_frequency_eV": 3.17, "rms_fermi_velocity_1e5_m_per_s": 3.96, "resistivity_times_mean_free_path_1e-16_ohm_m2": 24.4, "lowest_plasma_frequency_eV": 3.12, "highest_plasma_frequency_eV": 3.19, "resistivity_times_mean_free_path_along_best_axis_1e-16_ohm_m2": 23.2, "resistivity_times_mean_free_path_along_worst_axis_1e-16_ohm_m2": 25.1}, "structure": {"cell": {"a": 3.829, "c": 12.054}, "sites": [["La", "1a", 0, 0, 0], ["La", "2g", 0, 0, 0.3513], ["Zn", "1d", 0.5, 0.5, 0.5], ["In", "2h", 0.5, 0.5, 0.1774]], "relaxed_in": "r²SCAN", "starting_structure": "a calculated one from the Alexandria database"}, "ground_state": {"method": "r²SCAN", "program": "dft", "energy_above_hull_meV_per_atom": 16, "magnetic_order": "none"}, "notes_on_the_results": {"notes": ["The plasma frequency is 3.19 eV in the ab plane and 3.12 along c, with a root mean square of 3.17. On their own k-mesh, these sums have 0.72 states per eV and atom at the Fermi level.", "The resistivity times λ is 25.1 × 10⁻¹⁶ Ω m² in the ab plane and 23.2 along c, with a harmonic mean of 24.4."]}, "run_times": {"this_property": ["r²SCAN single point with band energies, 2 runs (6 atoms, 256 k-points): 16 s (bands at 56 k-points) and 19 s (bands at 126 k-points) on 4 vCPUs (AMD EPYC).", "r²SCAN single point with band energies, 3 runs (6 atoms, 256 k-points): from 10 s (bands at 300 k-points) to 16 s (bands at 320 k-points) on 16 vCPUs (AMD EPYC), summing to 41 s.", "BoltzTraP2, band interpolation and Boltzmann transport, 3 runs (6 atoms, 8 bands): from 9 s (56 irreducible k-points) to 11 s (300 irreducible k-points) on 4 vCPUs (AMD EPYC), summing to 29 s.", "Together these used 15 vCPU-minutes."]}}